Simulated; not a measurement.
{"formula": "YB6", "space_group": "Pm-3m", "property": "sound speeds, the Debye temperature, and rough estimates of the thermal conductivity", "method": {"name": "Christoffel's equation for sound, starting from the crystal as relaxed in PBEsol", "program": "dft", "run_in": "PBEsol", "by_quantity": ["Debye temperature, longitudinal speed of sound, transverse speed of sound: PBEsol, from the elastic constants"], "in_general": "The elastic constants, from strained cells in the ground state's own method, give the speeds and the Debye temperature. Cahill's model gives the conductivity of a glass, and Slack's formula a rough one for the crystal, with no scattering calculated and the anharmonicity guessed from Poisson's ratio. In our test on 51 measured crystals, with r²SCAN's elastic constants, Slack's was typically off by a factor of 2.6, either way. The ground state's own program gives the stresses. Our own scripts fit the elastic constants to them, and apply the published formulas."}, "structure": {"cell": {"a": 4.075}, "sites": [["Y", "1a", 0, 0, 0], ["B", "6f", 0.1988, 0.5, 0.5]], "relaxed_in": "PBEsol", "starting_structure": "a calculated one from the Materials Project"}, "values": {"longitudinal_sound_speed_of_a_polycrystal_in_km/s": 8.65, "shear_sound_speed_of_a_polycrystal_in_km/s": 4.55, "Debye_mean_of_the_sound_speeds_in_km/s": 4.54, "highest_sound_speed_in_any_direction_in_km/s": 11.2, "lowest_sound_speed_in_any_direction_in_km/s": 2.91, "acoustic_impedance_of_a_polycrystal_in_MRayl": 32.6, "Debye_temperature_from_the_elastic_constants_in_K": 634, "least_lattice_thermal_conductivity_at_300_K_by_Cahill's_model_in_W/(m_K)": 1.54, "lattice_thermal_conductivity_at_300_K_by_Slack's_formula_in_W/(m_K)": null}, "notes_on_the_results": {"notes": ["Sound, from the elastic constants by the DFT code's PBEsol: in a polycrystal 8.65 km/s lengthwise and 4.55 in shear, from a bulk modulus of 178 GPa, a shear modulus of 78.0 GPa and a density of 3.77 g/cm³. Its acoustic impedance is 32.6 MRayl.", "The three waves' speeds in km/s are 11.20, 2.91 and 2.91 along a. Over all directions they range from 2.91 to 11.20.", "Debye temperature: 634 K, from a mean speed of 4.54 km/s, which is over the single crystal's directions and weights the slowest waves most.", "Cahill's model gives 1.54 W/(m K) at 300 K for the conductivity that its lattice would have as a glass, which is roughly the least that it could have.", "In PBEsol it is a metal, whose electrons carry and scatter heat, so Slack's estimate is left out."]}, "run_times": {"this_calculation": ["PBEsol relaxation in a fixed cell for the elastic constants, 2 runs (7 atoms, 17×17×17 k-mesh, 5 steps): 11 to 24 s each on 16 vCPUs."]}}